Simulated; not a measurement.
{"formula": "Sc2Ga3Al3", "space_group": "Pmmm", "property": "electric field gradients and quadrupole couplings", "method": {"name": "r²SCAN", "program": "dft", "known_error": "In our tests on 74 crystals, 83 quadrupole couplings of various elements lay typically 10% from the measured ones, and within 25% four times in five, though small ones can be far off."}, "notes": ["The gradients are for atoms at rest. Vzz is the tensor's principal value of largest size. A coupling is the size of eQVzz/h, for the isotope's tabulated quadrupole moment Q (Stone, IAEA, INDC(NDS)-0833, 2021). A site's number counts its element's sites in the structure's order."], "caution": "Some of these results are doubtful; see the notes after them.", "structure": {"cell": {"a": 4.045, "b": 4.075, "c": 8.154}, "sites": [["Sc", "2q", 0, 0, 0.2472], ["Ga", "1b", 0.5, 0, 0], ["Ga", "2t", 0.5, 0.5, 0.2557], ["Al", "1d", 0.5, 0, 0.5], ["Al", "1e", 0, 0.5, 0], ["Al", "1g", 0, 0.5, 0.5]], "relaxed_in": "r²SCAN", "starting_structure": "a calculated one from the Alexandria database"}, "values": {"sites": {"Sc": {"Vzz_1e21_V_per_m2": 0.06, "asymmetry": 0.44, "isotope": "45Sc", "quadrupole_coupling_size_MHz": 0.299, "highest_NQR_line_MHz": 0.063}, "Ga1": {"Vzz_1e21_V_per_m2": 6.92, "asymmetry": 0.72, "isotope": "69Ga", "quadrupole_coupling_size_MHz": 28.6, "highest_NQR_line_MHz": 15.5}, "Ga2": {"Vzz_1e21_V_per_m2": 6.31, "asymmetry": 0.22, "isotope": "69Ga", "quadrupole_coupling_size_MHz": 26.1, "highest_NQR_line_MHz": 13.2}, "Al1": {"Vzz_1e21_V_per_m2": 1.84, "asymmetry": 0.31, "Vzz_axis": "along b", "isotope": "27Al", "quadrupole_coupling_size_MHz": 6.51, "highest_NQR_line_MHz": 1.92}, "Al2": {"Vzz_1e21_V_per_m2": 2.25, "asymmetry": 0.02, "Vzz_axis": "along a", "isotope": "27Al", "quadrupole_coupling_size_MHz": 7.99, "highest_NQR_line_MHz": 2.4}, "Al3": {"Vzz_1e21_V_per_m2": 1.81, "asymmetry": 0.63, "Vzz_axis": "along a", "isotope": "27Al", "quadrupole_coupling_size_MHz": 6.41, "highest_NQR_line_MHz": 1.8}}}, "ground_state": {"method": "r²SCAN", "program": "dft", "energy_above_hull_meV_per_atom": 0, "magnetic_order": "none"}, "notes_on_the_results": {"notes": ["By Löwdin's projections, Al1's p orbital along the axis of Vzz holds 0.63 electrons, and the two across it 0.77 each on average; Al2's p orbital along the axis of Vzz holds 0.58 electrons, and the two across it 0.74 each on average; Al3's p orbital along the axis of Vzz holds 0.63 electrons, and the two across it 0.77 each on average. These counts move charge from anions to cations, so they compare only between sites with like neighbours, and to about 0.03 electron. In our tests an imbalance of under 0.2 electron followed the gradient poorly.", "At Sc, Ga1 and Ga2, a coarser mesh of k-points may change the gradient by up to a quarter, or by 0.04 × 10²¹ V/m² where it is small."]}, "run_times": {"this_property": ["r²SCAN single point with electric field gradients, 2 runs (8 atoms): 10 s (1,452 k-points) and 15 s (2,744 k-points) on 16 vCPUs (AMD EPYC).", "r²SCAN single point (8 atoms, 648 k-points): 22 s on 4 vCPUs (AMD EPYC).", "Together these used 8.1 vCPU-minutes."]}}